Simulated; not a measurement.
{"formula": "SeCl4", "space_group": "C2/c", "property": "a structure, formation energy and energy above competing phases from up to four learned potentials", "method": {"name": "a look by learned potentials, starting from the crystal as relaxed in r²SCAN+rVV10", "program": "UPET 0.3.1; MACE 0.3.16; ASE 3.30", "run_in": "the learned potential PET-MAD", "as_run": ["Learned potentials relaxed the crystal again, with its symmetry kept, so the structure and all values here come from their relaxations and not from DFT's. They give no moments and no gap. This is PET-MAD's structure."], "in_general": "Up to four learned potentials, and not DFT, relax the crystal, its elements and its likeliest competing phases: PET-MAD 1.6 and PET-OMATPES, which learned r²SCAN, and PET-OMat and MACE-MPA-0, which learned PBE. The first that suits it gives the values. None has dispersion or tells magnetic orders apart. For nine in ten dense, nonmagnetic crystals, volume was within 1% of r²SCAN's, and energy above competing phases within 25 meV per atom. ASE relaxes each structure, and our own scripts compare their energies. A gas is taken as a solid, with a fixed correction to r²SCAN's gas in the potentials that learned that functional.", "caveats": ["This crystal's bonds form no network in three dimensions. If its parts are held together only weakly, the volume can be far off, since the energy then changes little with the gaps between them and no potential has dispersion."]}, "notes": ["potential | learned from | space group | volume (Å³ per atom) | formation energy (eV per atom) | height above the lowest mixture (meV per atom)", "Fixed settings of the potentials' relaxations of a crystal and its competing phases, unless a run says otherwise: BFGS moves the atoms and the cell together, in steps of up to 0.15 Å, until the forces are under 0.003 eV/Å or ten energies in a row lie within 0.04 meV per atom. It stops after 300 steps, or fewer in a cell of over 20 atoms, and has then settled only if its energy moved by under 2 meV per atom in the last fifth of those steps."], "caution": "Some of these results are doubtful; see the notes after them.", "values": {"volume_in_a_learned_potential_at_its_own_relaxed_structure_in_Å³_per_atom": 28.63, "formation_energy_in_a_learned_potential_at_its_own_relaxed_structures_in_eV_per_atom": -0.451, "energy_above_competing_phases_in_a_learned_potential_at_its_own_relaxed_structures_in_meV_per_atom": -237}, "structure": {"cell": {"a": 16.237, "b": 9.946, "c": 14.594, "beta": 116.78}, "sites": [["Se", "8f", 0.0015, 0.231, 0.3919], ["Se", "8f", 0.1416, 0.4773, 0.8193], ["Cl", "8f", 0.0006, 0.4927, 0.8754], ["Cl", "8f", 0.0005, 0.0102, 0.3759], ["Cl", "8f", 0.1101, 0.2442, 0.0633], ["Cl", "8f", 0.1159, 0.2431, 0.5466], ["Cl", "8f", 0.1287, 0.2549, 0.8098], ["Cl", "8f", 0.1304, 0.2473, 0.3152], ["Cl", "8f", 0.2409, 0.4925, 0.7555], ["Cl", "8f", 0.2421, 0.4833, 0.9831]], "relaxed_in": "r²SCAN+rVV10", "starting_structure": "a measured one from the Crystallography Open Database"}, "notes_on_the_results": {"notes": ["Learned potentials relaxed the crystal again, with its symmetry kept, so the structure and all values here come from their relaxations and not from DFT's. They give no moments and no gap. This is PET-MAD's structure.", "Relaxed SeCl₄: space group C2/c, 40 atoms in the primitive cell, 28.63 Å³ per atom, 2.56 g/cm³", "{\"group\": \"C2/c\", \"cell\": {\"a\": 16.796, \"b\": 9.995, \"c\": 15.283, \"beta\": 116.78}, \"sites\": [[\"Se\", \"8f\", 0.0019, 0.2334, 0.3881], [\"Se\", \"8f\", 0.1384, 0.475, 0.8167], [\"Cl\", \"8f\", 0.0005, 0.49, 0.8705], [\"Cl\", \"8f\", 0.0014, 0.0133, 0.3751], [\"Cl\", \"8f\", 0.1061, 0.2474, 0.069], [\"Cl\", \"8f\", 0.1126, 0.2474, 0.5359], [\"Cl\", \"8f\", 0.1264, 0.2538, 0.8071], [\"Cl\", \"8f\", 0.126, 0.2495, 0.3121], [\"Cl\", \"8f\", 0.235, 0.4911, 0.7565], [\"Cl\", \"8f\", 0.2362, 0.4804, 0.9729]]}", "Neighbours: Se1 and Se2 have 6 Cl (3 at 2.19 to 2.22 and 3 at 2.76 to 2.84 Å) [SeCl₃ trigonal pyramid]. Cl1 has 3 Se (1 at 2.76, 1 at 2.78 and 1 at 2.79 Å). Cl2, Cl3, Cl4, Cl5, Cl7 and Cl8 have 1 Se at 2.19 to 2.22 Å. Cl6 has 3 Se (1 at 2.76, 1 at 2.81 and 1 at 2.84 Å).", "The strongest bonds, judged by their lengths, form separate Se₄Cl₁₆ groups, and the shortest contact between those is Cl–Cl at 3.66 Å.", "PET-MAD | r²SCAN | C2/c | 28.63 | −0.451 | −237", "PET-OMATPES | r²SCAN | C2/c | 28.34 | −0.442 | −229", "PET-OMat | PBE | C2/c | 34.73 | −0.347 | −227", "MACE-MPA-0 | PBE | C2/c | 33.57 | −0.349 | −223", "Each potential's energies are on its own scale. It relaxed the elements too, and the listed phase that was likeliest to compete: one compound of another formula. In PET-MAD the energy above these competing phases is −237 meV per atom, which is the height above the mixture.", "In each potential, the lowest mixture is 60% SeCl₂ (structure by analogy, space group P2_12_12_1) and 40% elemental Cl (based on a solid in space group Cmce), by atoms.", "In PET-OMat and MACE-MPA-0, which learned PBE, the volume is at least 17% larger than in PET-MAD and PET-OMATPES, which learned r²SCAN, where about 2% is usual. This crystal's bonds form no network in three dimensions. If its parts are held together only weakly, the volume can be far off, since the energy then changes little with the gaps between them and no potential has dispersion.", "Relaxing the crystal took 41 steps in PET-MAD, 37 steps in PET-OMATPES (from PET-MAD's result), 53 steps in PET-OMat and 43 steps in MACE-MPA-0."]}, "run_times": {"this_calculation": ["The learned potentials MACE-MPA-0, PET-MAD, PET-OMat and PET-OMATPES, relaxation in each, 6 runs: from 23 s (3 atoms) to 97 s (24 atoms) on 4 vCPUs (AMD EPYC), summing to 5.2 min."]}}